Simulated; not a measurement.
{"formula": "BeS", "space_group": "F-43m", "property": "an insulator's quasiparticle gap, as photoemission measures it", "method": {"name": "G₀W₀, starting from the crystal as relaxed in r²SCAN", "program": "dft", "settings": {"start": "r²SCAN"}, "as_run": ["G₀W₀ from r²SCAN, by the DFT code, on the structure that r²SCAN relaxed in the DFT code, with the screening's full dependence on frequency and without spin–orbit coupling or phonons."], "by_quantity": ["band gap, least direct gap: G₀W₀ from r²SCAN"], "in_general": "One step of many-body perturbation theory corrects a starting functional's band edges for screened exchange and correlation. Excitons, phonons and spin–orbit coupling, which usually lower absorption edges, are left out. Started from r²SCAN it averaged 0.1 eV above 24 simple solids' measured gaps, and started from HSE06 0.3, scattering by 0.2. From r²SCAN, shallow filled d levels left gaps too narrow, by 1.4 eV in CuCl and 0.5 in ZnO, probably partly because our basis is incomplete. The DFT code calculates the quasiparticle levels. Our own scripts extrapolate them in plane waves and k-points, interpolate the corrections onto the crystal's denser bands, and for heavy atoms may estimate spin–orbit coupling from its effect in r²SCAN."}, "notes": ["G₀W₀ from r²SCAN, by the DFT code, on the structure that r²SCAN relaxed in the DFT code, with the screening's full dependence on frequency and without spin–orbit coupling or phonons."], "structure": {"cell": {"a": 4.869}, "sites": [["Be", "4a", 0, 0, 0], ["S", "4c", 0.25, 0.25, 0.25]], "relaxed_in": "r²SCAN", "starting_structure": "a measured one from the Crystallography Open Database"}, "values": {"band_gap_by_G₀W₀_from_r²SCAN_in_eV": 4.88, "least_direct_gap_by_G₀W₀_from_r²SCAN_in_eV": 7.61, "excess_of_the_least_direct_gap_over_the_band_gap_by_G₀W₀_from_r²SCAN_in_eV": 2.73}, "notes_on_the_results": {"notes": ["Band gap by G₀W₀: 4.88 eV, indirect, from Γ to X. The least direct gap is 7.61 eV, at a point near k = (0.1, 0.04, 0.01). Here k is in the reciprocal axes of the conventional cell.", "In r²SCAN, G₀W₀'s two edge states lie 3.59 eV apart. With bare exact exchange in place of r²SCAN's exchange and correlation they would lie 10.2 eV apart, so screening takes back 5.3 eV. The quasiparticles' weights Z are 0.80 at the top and 0.83 at the bottom.", "Convergence: 216 k-points, with the screening and the empty bands cut off at 100 eV, give an unconverged 4.57 eV. Extrapolating the mesh, from 64 and 216 points, changes that by +0.03 eV. Extrapolating the basis, by runs with harder PAW files and cutoffs of up to 600 eV on a coarser mesh, changes it by +0.29 eV. The numerical error is about ±0.06 eV, mostly from the basis."], "on_the_method": {"caveats": ["The numerical error is about ±0.06 eV, mostly from the basis."], "uncertainty_of_the_calculation": {"band gap": "0.06 eV"}}}, "run_times": {"this_calculation": ["G₀W₀@r²SCAN quasiparticle energies with their ground state, 6 runs (2 atoms): from 2 s (16 k-points, 70 bands, 100 eV screening cutoff) to 52 s (16 k-points, 968 bands, 600 eV screening cutoff) on 4 vCPUs, summing to 1.7 min.", "r²SCAN single point with band energies (2 atoms, 7×7×7 k-mesh, bands at 13 k-points): 1 s on 4 vCPUs (AMD EPYC).", "Together these used 7.0 vCPU-minutes."]}}